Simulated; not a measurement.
{"formula": "FePd6Bi", "space_group": "P4/mmm", "property": "magnetic ground state among collinear orders", "method": {"name": "r²SCAN", "program": "dft", "known_error": "On metals of V to Ni other than oxides and halides in our tests, it told rightly whether a magnet has a net moment or is an antiferromagnet in 82 of 96, made strong magnets' net moments 14% too large on average, and gave moments to 13 of 22 that have no magnetic order. Its competing phases and elements may have used any of our builds. Put on one zero, their energies agreed within 0.13 meV per atom in nine of ten, but about one magnetic run in fifty ended in another state."}, "notes": ["The moments are spins alone, and a site's is that within a sphere whose radius is about 0.4 of its atom's shortest bond.", "A label such as Pd1 counts that element's sites, in the structure's order.", "The values with spin–orbit coupling rest on a further run, with no atom moved and the spins started along c. All the others leave it out.", "r²SCAN puts the magnetic metals Cr, Fe and Co too low in energy beside many of their compounds, so one that has been made can seem unstable, most of all where that element is among its competing phases.", "Plain r²SCAN's moments in the antiferromagnetic metals that we tested were about right where the measured ones are large, but 1 to 2 μB too high where those are about 2 μB or less. Plain r²SCAN also gives moments, small or large, to many metals that have no magnetic order."], "caution": "Some of these results are doubtful; see the notes after them.", "values": {"magnetic_order": "antiferromagnetic", "kind_of_order_is_decided_in_this_method": true, "net_moment_μB_per_formula_unit": 0.0, "site_moments_μB": {"Fe": [3.66, -3.66], "Pd1": [0.24, -0.24], "Pd3": [0.18, -0.18]}, "with_spin_orbit": {"sizes_of_spin_moments_μB": {"Fe": 3.65, "Pd": {"from": 0.0, "to": 0.24}}}, "without_it_on_the_same_k_points": {"sizes_of_spin_moments_μB": {"Fe": 3.66, "Pd": {"from": 0.0, "to": 0.24}}}, "list_of_orders": [{"order": "the ground state's order (spins opposed in none of the Fe–Fe pairs at 3.99 Å and all at 7.93 Å)", "energy_meV_per_magnetic_atom": -9.7}, {"order": "parallel spins", "energy_meV_per_magnetic_atom": 0}, {"order": "spins opposed in half of the Fe–Fe pairs at 3.99 Å and none at 7.93 Å", "energy_meV_per_magnetic_atom": 12.2}, {"order": "spins opposed in half of the Fe–Fe pairs at 3.99 Å and all at 7.93 Å", "energy_meV_per_magnetic_atom": 16.5}, {"order": "spins opposed in all of the Fe–Fe pairs at 3.99 Å and all at 7.93 Å", "energy_meV_per_magnetic_atom": 43}]}, "structure": {"cell": {"a": 3.993, "c": 7.934}, "sites": [["Fe", "1a", 0, 0, 0], ["Pd", "1c", 0.5, 0.5, 0], ["Pd", "1d", 0.5, 0.5, 0.5], ["Pd", "4i", 0, 0.5, 0.2317], ["Bi", "1b", 0, 0, 0.5]], "relaxed_in": "r²SCAN", "starting_structure": "a calculated one from the Alexandria database"}, "ground_state": {"method": "r²SCAN", "program": "dft", "energy_above_hull_meV_per_atom": 13}, "notes_on_the_results": {"notes": ["By their coarse meshes of k-points, the list's energies can be several meV off.", "Spins are parallel out to 5.65 Å, and opposed in all of the Fe–Fe pairs at 7.93 Å and in none at 7.99 Å. The spins form alternating (001) layers, 7.9 Å apart.", "This is the lowest state found from seven collinear starts. The list's distances and energies, per Fe, are from rougher runs with fewer k-points, on the structure relaxed from parallel spins. With the full k-points, and relaxed only where that promised a gain, this state lies 8.0 meV per Fe below parallel spins. Relaxing this order promised next to no gain, so its structure is the one to which the parallel start relaxed. The list leaves out further states, from +54 up."]}}